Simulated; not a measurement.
{"formula": "CdSnAsP", "space_group": "R3m", "property": "Mössbauer parameters", "of": {"nucleus": "119Sn"}, "method": {"name": "r²SCAN+rVV10", "program": "dft", "known_error": "In our tests its isomer shifts missed 27 measured ones by 0.12 mm/s on average, and its splittings were typically a quarter off, and too large for tin(II)."}, "notes": ["The parameters are for atoms at rest. Velocities are for the γ ray of 23.87 keV. The splitting has the sign of eQVzz, for the excited level's tabulated quadrupole moment Q of −132 mb (Stone, IAEA, INDC(NDS)-0833, 2021).", "The isomer shift is against CaSnO₃ or SnO₂, from the density at the nucleus by a straight line that is fitted to the measured shifts of 27 sites. How well it ranks similar crystals hasn't been tested.", "Spin–orbit coupling is left out, which can move the gradients at and beside Sn. In our tests it moved some heavy elements' by next to nothing, and Bi's in Bi₂Se₃ by over half."], "caution": "The crystal's structure or ground state is in some doubt; see the notes after the results.", "structure": {"cell": {"a": 4.238, "c": 20.658}, "sites": [["Cd", "3a", 0, 0, 0], ["Sn", "3a", 0, 0, 0.4784], ["As", "3a", 0, 0, 0.8662], ["P", "3a", 0, 0, 0.3597]], "relaxed_in": "r²SCAN+rVV10", "starting_structure": "a calculated one from the Alexandria database"}, "values": {"sites": {"Sn": {"isomer_shift_mm_per_s": 1.84, "quadrupole_splitting_mm_per_s": 1.05, "Vzz_1e21_V_per_m2": -12.7, "asymmetry": 0, "Vzz_axis": "along c (towards a neighbouring P)"}}}, "ground_state": {"method": "r²SCAN+rVV10", "program": "dft", "energy_above_hull_meV_per_atom": 48, "magnetic_order": "none"}, "notes_on_the_results": {"notes": ["By Löwdin's projections, Sn's valence shell holds 1.33 s and 2.21 p electrons, of which the p orbital along the axis of Vzz holds 0.75 electrons, and the two across it 0.73 each on average. These counts move charge from anions to cations, so they compare only between sites with like neighbours, and to about 0.03 electron. In our tests an imbalance of under 0.2 electron followed the gradient poorly. In a few test crystals an s electron was worth about +3.6 mm/s of shift, and a p electron −0.4.", "The remaining notes are on the crystal's structure and ground state.", "Another structure of this formula, one from OQMD in space group Cc, lies 46 meV per atom below the crystal.", "The ground state's bands, in r²SCAN+rVV10, touch or overlap only slightly, and that functional can close a real gap."]}, "run_times": {"this_property": ["r²SCAN+rVV10 single point with electric field gradients, 2 runs (4 atoms): 16 s (4,000 k-points) and 23 s (10,584 k-points) on 16 vCPUs (AMD EPYC).", "r²SCAN+rVV10 single point (4 atoms, 2,048 k-points): 38 s on 4 vCPUs (AMD EPYC).", "Together these used 13 vCPU-minutes."]}}